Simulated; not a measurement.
{"formula": "RuRh5", "space_group": "P4/mmm", "property": "Bader charges", "method": {"name": "r²SCAN, with Bader's analysis of the density", "program": "our DFT code", "known_error": "In our tests on over 100 crystals, our DFT code's and VASP's mean charges of an element differed by 0.01 e in the median, and by about 0.3 e at most, in perchlorates, where our DFT code's match a calculation with all the electrons."}, "notes": ["Sites are numbered by element in the order of the structure's list, and are given only where an element's atoms differ by 0.05 e or more.", "A Bader charge is not an oxidation state: in a salt it's usually smaller, and in an alloy it also counts how the atoms share the space.", "Our own script averages the atoms' charges, and gives any maximum of the density on a bond between two like atoms of a non-metal or metalloid to those atoms.", "Electrons between the atoms, as in an electride, count as an atom's unless the density has a maximum there."], "structure": {"cell": {"a": 2.681, "c": 11.417}, "sites": [["Ru", "1a", 0, 0, 0], ["Rh", "1d", 0.5, 0.5, 0.5], ["Rh", "2g", 0, 0, 0.3344], ["Rh", "2h", 0.5, 0.5, 0.1636]], "relaxed_in": "r²SCAN", "starting_structure": "a calculated one from the Alexandria database"}, "values": {"mean_charges_e": {"Ru": 0.18, "Rh": -0.04}, "charges_of_unlike_sites_e": {"Rh1": 0.01, "Rh2": -0.02, "Rh3": -0.08}, "mean_basin_volumes_Å3": {"Ru": 13.3, "Rh": 13.8}}, "ground_state": {"method": "r²SCAN", "program": "our DFT code", "energy_above_hull_meV_per_atom": 10, "magnetic_order": "none"}, "run_times": {"this_property": ["Our DFT code, r²SCAN single point with Bader charges (6 atoms, 972 k-points): 29 s on 4 vCPUs (Intel Xeon)."]}}